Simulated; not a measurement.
{"material": "amorphous Cu₅₈Si₂₈P₁₄", "family": "amorphous metals", "design": {"base": "Cu", "second": "P", "second_percent": 14, "third": "Si", "third_percent": 28, "fourth": null, "fourth_percent": 0}, "nominal_atomic_percent": {"Cu": 58.0, "P": 14.0, "Si": 28.0}, "method": "One cell of this glass, which learned potentials quenched from the melt and DFT then relaxed. One cell's values scatter about the glass's. So fast a quench leaves more disorder than a real glass has, and the composition may really crystallise or unmix. VASP then calculated the cells in r²SCAN at one k-point, without spin. A cell counts as relaxed if no force is over 0.15 eV/Å. A learned potential proposes how the ions follow a strain, and directions in which it slides are pinned. That can leave one cell's modulus a fifth too high. The moduli are Voigt's averages, an upper bound. Neighbours are counted within the mean of their solid-angle shells (but within 0.4 Å of the sum of their covalent radii for a pair of B or P with B, Si, P or Ge), and their means are over the atoms. The mean bond length is over all those pairs. The check against measurements used each kind of bond's median instead, and not this mean. The formation energy is from the elements' crystals and molecules, whose runs had their own cutoff and k-meshes, with no correction.", "check_against_measurements": {"summary": "Against measurements on amorphous metals, this method's mean error, and its root-mean-square error in a change, were: density 3% high and 9% (31 cases); Young's modulus 9% low and 17% (58 cases, and 2 with no value). Over amorphous materials of all sorts, they were 1% high and 2% for 50 bond lengths, and 1% high and 13% for 53 coordination numbers. No formation energy or thermal conductivity was compared. Magnetisations were compared almost only for alloys rich in Fe, Co and Ni. The spins start parallel, so a dilute alloy can keep a moment here and really be no ferromagnet, as Co₄₅Y₅₅ did, with 0.12 T.", "properties": {"density": {"bar": "missed, with an error in a change of 9%, against a bar of 5.5% and 80% for predicting no change", "least_change_taken_as_resolved": "10%"}, "Young's modulus": {"bar": "missed, with an error in a change of 17% (20% among films), against a bar of 11% and 81% for predicting no change", "least_change_taken_as_resolved": "22%"}}}, "atoms_in_the_cell": {"Cu": 58, "P": 14, "Si": 28}, "density_g_per_cm3": 5.881, "youngs_modulus_gpa": null, "mean_coordination": 9.46, "mean_bond_length_angstrom": 2.571, "formation_energy_ev_per_atom": 0.069, "bulk_modulus_gpa": null, "shear_modulus_gpa": null, "failures": [], "structure_from_the_learned_potential": {"cubic_cell_side_angstrom": 11.228, "positions_angstrom": {"Cu": [[2.04, 2.25, 7.261], [6.667, 6.991, 5.775], [7.73, 4.647, 6.337], [3.294, 0.646, 8.685], [8.451, 6.752, 7.591], [1.315, 4.51, 10.749], [9.624, 4.528, 7.902], [1.495, 10.311, 9.192], [4.863, 2.377, 10.008], [5.377, 3.537, 0.959], [8.872, 7.913, 3.582], [3.69, 6.582, 9.168], [0.859, 4.26, 8.28], [9.52, 0.916, 5.674], [10.429, 11.087, 9.85], [0.963, 8.597, 7.305], [10.819, 0.769, 0.965], [0.061, 6.931, 11.01], [0.013, 5.952, 6.098], [10.097, 8.216, 5.856], [6.927, 5.718, 0.784], [1.46, 9.899, 2.666], [6.102, 6.908, 8.503], [5.841, 8.2, 1.744], [3.741, 4.5, 10.535], [0.663, 5.456, 1.781], [10.105, 9.579, 1.928], [2.822, 10.945, 4.637], [8.692, 6.567, 10.295], [10.599, 0.52, 3.4], [10.928, 10.887, 7.349], [6.548, 10.903, 0.471], [3.573, 4.542, 3.752], [10.977, 6.758, 8.522], [6.014, 2.966, 6.931], [3.79, 3.915, 6.298], [2.659, 6.722, 0.28], [4.626, 5.864, 1.718], [7.416, 2.117, 9.018], [9.232, 4.349, 0.608], [0.53, 10.001, 5.114], [4.623, 6.893, 4.251], [7.709, 9.836, 2.503], [8.808, 1.945, 11.146], [0.784, 1.308, 5.367], [1.295, 3.88, 5.533], [8.561, 9.887, 6.877], [3.346, 2.501, 2.357], [4.211, 6.39, 6.708], [2.588, 6.935, 2.848], [7.296, 0.749, 6.841], [9.506, 8.849, 10.754], [4.229, 1.144, 6.327], [2.912, 8.562, 5.689], [0.896, 9.307, 0.234], [6.543, 10.309, 9.12], [3.344, 9.055, 1.218], [9.902, 3.884, 5.246]], "P": [[10.483, 4.969, 10.005], [1.392, 0.893, 10.674], [5.514, 0.96, 8.328], [4.803, 1.249, 0.998], [10.276, 4.353, 2.891], [5.1, 9.34, 10.902], [1.6, 1.051, 3.021], [8.827, 10.898, 0.387], [7.245, 3.638, 10.767], [7.383, 2.465, 3.139], [4.743, 8.595, 7.263], [2.725, 4.521, 1.421], [9.407, 1.226, 8.228], [7.915, 8.525, 8.97]], "Si": [[10.856, 2.578, 7.034], [6.374, 9.775, 6.176], [2.982, 2.324, 4.715], [7.227, 4.705, 8.677], [0.425, 7.78, 2.018], [6.279, 0.535, 2.681], [0.749, 7.753, 4.444], [2.745, 0.144, 1.121], [3.744, 9.549, 9.085], [1.953, 6.326, 7.591], [5.135, 10.965, 4.536], [2.044, 10.902, 6.877], [2.33, 6.027, 5.153], [3.944, 9.065, 3.472], [2.402, 2.756, 9.527], [5.211, 7.023, 10.888], [8.452, 5.712, 2.808], [10.129, 8.969, 8.447], [1.84, 7.99, 9.626], [9.016, 6.219, 5.255], [4.824, 4.588, 8.415], [7.87, 2.534, 5.37], [5.672, 4.863, 5.219], [8.254, 7.673, 1.241], [9.493, 2.345, 2.205], [6.349, 8.595, 4.052], [6.334, 4.558, 2.945], [9.308, 10.085, 4.483]]}}, "structure_relaxed_by_dft": {"cubic_cell_side_angstrom": 11.147, "positions_angstrom": {"Cu": [[2.017, 2.194, 7.18], [6.573, 6.925, 5.73], [7.655, 4.607, 6.238], [3.29, 0.643, 8.674], [8.394, 6.699, 7.491], [1.232, 4.405, 10.68], [9.494, 4.459, 7.866], [1.544, 10.211, 9.15], [4.907, 2.337, 10.06], [5.182, 3.592, 1.028], [9.43, 7.791, 3.409], [3.716, 6.59, 9.063], [0.796, 4.234, 8.194], [9.402, 0.94, 5.631], [10.497, 11.015, 9.831], [0.974, 8.57, 7.218], [10.711, 0.934, 0.964], [0.103, 6.837, 10.896], [11.083, 5.863, 6.073], [9.941, 8.183, 5.949], [6.807, 5.72, 0.801], [1.614, 9.672, 2.68], [6.135, 6.799, 8.516], [5.899, 8.133, 1.786], [3.664, 4.451, 10.375], [0.729, 5.407, 1.75], [10.174, 9.653, 1.816], [2.94, 10.881, 4.613], [8.523, 6.507, 10.197], [10.403, 0.508, 3.383], [10.97, 10.905, 7.27], [6.627, 10.942, 0.427], [3.401, 4.495, 3.75], [10.877, 6.732, 8.429], [5.974, 2.944, 6.941], [3.767, 3.795, 6.209], [2.613, 6.673, 0.304], [4.478, 5.875, 1.776], [7.394, 1.995, 8.932], [9.067, 4.335, 0.577], [0.557, 9.961, 5.037], [4.543, 6.862, 4.23], [7.784, 9.74, 2.566], [8.529, 1.937, 0.01], [0.737, 1.302, 5.308], [1.261, 3.842, 5.451], [8.545, 10.098, 6.949], [3.171, 2.424, 2.343], [4.123, 6.304, 6.618], [2.493, 7.104, 2.879], [6.747, 0.654, 6.353], [9.49, 8.745, 10.678], [4.187, 1.143, 6.3], [2.995, 8.527, 5.721], [1.059, 9.155, 0.267], [6.609, 10.308, 8.901], [3.481, 8.937, 1.225], [9.808, 3.808, 5.189]], "P": [[10.344, 4.947, 9.925], [1.411, 0.921, 10.613], [5.46, 0.985, 8.304], [4.747, 1.218, 1.074], [10.208, 4.371, 2.84], [5.181, 9.32, 10.89], [1.533, 0.886, 3.077], [8.868, 10.862, 0.349], [7.045, 3.604, 10.642], [7.267, 2.504, 3.086], [4.767, 8.456, 7.323], [2.707, 4.401, 1.322], [9.366, 1.133, 8.181], [7.941, 8.506, 8.883]], "Si": [[10.737, 2.542, 6.99], [6.49, 9.443, 6.232], [2.919, 2.25, 4.657], [7.132, 4.582, 8.55], [0.315, 7.688, 1.976], [6.285, 0.504, 2.682], [0.596, 7.751, 4.373], [2.734, 0.073, 1.101], [3.824, 9.509, 9.09], [1.919, 6.279, 7.522], [5.262, 10.89, 4.611], [2.115, 10.748, 6.81], [2.179, 6.051, 5.056], [3.995, 9.048, 3.509], [2.347, 2.742, 9.408], [5.12, 7.038, 10.881], [8.398, 5.72, 2.763], [10.12, 8.986, 8.393], [1.837, 7.889, 9.521], [8.897, 6.206, 5.178], [4.733, 4.53, 8.302], [7.744, 2.5, 5.292], [5.569, 4.842, 5.158], [8.229, 7.644, 1.258], [9.383, 2.382, 2.275], [6.309, 8.591, 4.037], [6.253, 4.607, 2.933], [9.158, 9.979, 4.521]]}}, "notes_on_the_results": {"why_null": "Values of youngs_modulus_gpa, bulk_modulus_gpa and shear_modulus_gpa that aren't known to be sound are left out."}, "run_times": ["melt and quench on the learned potential PET-MAD-S 1.6, 6 runs (100 atoms): 6,979 to 8,510 s each on 4 vCPUs (AMD EPYC).", "r²SCAN relaxation in VASP, 6 runs (100 atoms): 983 to 3,368 s each on 16 vCPUs (AMD EPYC, Intel Xeon).", "r²SCAN elastic constants in VASP, 5 runs (100 atoms): 1,424 to 2,049 s each on 16 vCPUs (AMD EPYC, Intel Xeon).", "r²SCAN elastic constants in VASP, with no result: 1,378 s on 16 vCPUs (AMD EPYC)."]}